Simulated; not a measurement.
{"formula": "La5Au2Sn", "space_group": "I4/mcm", "property": "Mössbauer parameters", "of": {"nucleus": "119Sn"}, "method": {"name": "r²SCAN", "program": "dft", "known_error": "In our tests its isomer shifts missed 27 measured ones by 0.12 mm/s on average, and its splittings were typically a quarter off, and too large for tin(II)."}, "notes": ["The parameters are for atoms at rest. Velocities are for the γ ray of 23.87 keV. The splitting has the sign of eQVzz, for the excited level's tabulated quadrupole moment Q of −132 mb (Stone, IAEA, INDC(NDS)-0833, 2021).", "The hyperfine field rests on the calculated magnetic order, leaves out its orbital and dipolar parts, and isn't given as a value. At Sb in Pd₂MnSb it was 15% too large (Phys. Rev. C 13, OSTI 7362589).", "The isomer shift is against CaSnO₃ or SnO₂, from the density at the nucleus by a straight line that is fitted to the measured shifts of 27 sites. How well it ranks similar crystals hasn't been tested.", "Spin–orbit coupling is left out, which can move the gradients at and beside Au and Sn. In our tests it moved some heavy elements' by next to nothing, and Bi's in Bi₂Se₃ by over half.", "The gradients are those of the magnetic state, whose order, uneven filling of the orbitals or slight distortion can give a site a gradient or an asymmetry that the structure's symmetry forbids."], "caution": "The crystal's structure or ground state is in some doubt; see the notes after the results.", "values": {"sites": {"Sn": {"isomer_shift_mm_per_s": 1.8, "quadrupole_splitting_mm_per_s": 0.46, "Vzz_1e21_V_per_m2": -5.49, "asymmetry": 0, "Vzz_axis": "along c (towards a neighbouring La)", "contact_hyperfine_field_T": null}}}, "structure": {"cell": {"a": 8.451, "c": 13.936}, "sites": [["La", "4c", 0, 0, 0], ["La", "16l", 0.1587, 0.6587, 0.1444], ["Au", "8h", 0.3655, 0.8655, 0], ["Sn", "4a", 0, 0, 0.25]], "relaxed_in": "r²SCAN", "starting_structure": "a calculated one from the Alexandria database"}, "ground_state": {"method": "r²SCAN", "program": "dft", "energy_above_hull_meV_per_atom": 14, "magnetic_order": "ferromagnetic"}, "notes_on_the_results": {"notes": ["At Sn the calculation gives a contact hyperfine field of −3.4 T, counted as positive along the crystal's net spin moment.", "By Löwdin's projections, Sn's valence shell holds 1.40 s and 3.21 p electrons, of which the p orbital along the axis of Vzz holds 1.11 electrons, and the two across it 1.05 each on average. These counts move charge from anions to cations, so they compare only between sites with like neighbours, and to about 0.03 electron. In our tests an imbalance of under 0.2 electron followed the gradient poorly. In a few test crystals an s electron was worth about +3.6 mm/s of shift, and a p electron −0.4.", "The remaining notes are on the crystal's structure and ground state.", "DFT often gives a metal weak moments that the real one lacks, so this one's may not be real."]}, "run_times": {"this_property": ["r²SCAN single point with electric field gradients, 2 runs (16 atoms, spin-polarised): 46 s (200 k-points) and 82 s (432 k-points) on 16 vCPUs (AMD EPYC).", "r²SCAN single point (16 atoms, 200 k-points, spin-polarised): 96 s on 16 vCPUs (AMD EPYC).", "Together these used 60 vCPU-minutes."]}}